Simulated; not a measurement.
{"formula": "Tl2ThPuSe4", "space_group": "P2/m", "property": "electric field gradients and quadrupole couplings", "method": {"name": "r²SCAN+rVV10", "program": "dft", "known_error": "In our tests on 74 crystals, none a known magnet or with a U, 83 quadrupole couplings lay typically 10% from the measured ones, but small ones can be far off, and in four salts with nearly degenerate d orbitals Fe's Mössbauer splittings were mostly 1.6 to 3 times too large."}, "notes": ["The gradients are for atoms at rest. Vzz is the tensor's principal value of largest size. A coupling is the size of eQVzz/h, for the isotope's tabulated quadrupole moment Q (Stone, IAEA, INDC(NDS)-0833, 2021). A site's number counts its element's sites in the structure's order.", "Spin–orbit coupling is left out, which can move the gradients at and beside Tl, Th and Pu. In our tests it moved some heavy elements' by next to nothing, and Bi's in Bi₂Se₃ by over half.", "At Tl1, Tl2, Se1 and Se2, a coarser mesh of k-points may change the gradient by up to a quarter, or by 0.04 × 10²¹ V/m² where it is small.", "We haven't compared a gradient at Tl1, Tl2 and Th with measurement, so the known error doesn't cover it.", "The gradients are those of the magnetic state, whose order, uneven filling of the orbitals or slight distortion can give a site a gradient or an asymmetry that the structure's symmetry forbids. Where it makes a site's atoms differ, the largest is given. An NQR line leaves out the hyperfine field of that order, which would split it.", "The remaining notes are on the crystal's structure and ground state.", "A partly filled 5f shell has several states in r²SCAN, and a calculation can end in one that is up to 0.1 eV per atom above the lowest, with another gap and another ranking of the magnetic orders. In our tests, r²SCAN's volumes for metals with moments on plutonium ran from 6% too small to 10% too large.", "The ground state's moments on plutonium are the spins alone, without the orbital moments that spin–orbit coupling brings. The real moments on plutonium, and their order, may be quite different, and in many such metals they vanish.", "DFT can miss strong correlation in the 5f bands of plutonium, so the real states at the Fermi level may be quite different.", "r²SCAN+rVV10 can give a metal moments that are too large, or that the real one lacks, and can choose the wrong order."], "caution": "The crystal's structure or ground state is in some doubt; see the notes after the results.", "structure": {"cell": {"a": 7.374, "b": 4.288, "c": 8.069, "beta": 107.77}, "sites": [["Tl", "1a", 0, 0, 0], ["Tl", "1e", 0.5, 0.5, 0], ["Th", "1f", 0, 0.5, 0.5], ["Pu", "1g", 0.5, 0, 0.5], ["Se", "2m", 0.2323, 0, 0.7123], ["Se", "2n", 0.2562, 0.5, 0.2883]], "relaxed_in": "r²SCAN+rVV10", "starting_structure": "a calculated one from the Alexandria database"}, "values": {"sites": {"Tl1": {"Vzz_1e21_V_per_m2": -4.37, "asymmetry": 0.3}, "Tl2": {"Vzz_1e21_V_per_m2": -3.31, "asymmetry": 0.18}, "Th": {"Vzz_1e21_V_per_m2": 9.3, "asymmetry": 0.76, "Vzz_axis": "at 81° to its shortest bond (to Se)", "isotope": "229Th", "quadrupole_coupling_size_MHz": 699, "highest_NQR_line_MHz": 192}, "Pu": {"Vzz_1e21_V_per_m2": null}, "Se1": {"Vzz_1e21_V_per_m2": 2.97, "asymmetry": 0.19}, "Se2": {"Vzz_1e21_V_per_m2": 3.21, "asymmetry": 0.34}}}, "ground_state": {"method": "r²SCAN+rVV10", "program": "dft", "energy_above_hull_meV_per_atom": 74, "magnetic_order": "antiferromagnetic", "kind_of_order_is_decided_in_this_method": false}, "notes_on_the_results": {"notes": ["In 10²¹ V/m², Vzz comes out as +8.96 (asymmetry 0.70) at Pu. That isn't given as a value, since the f shell may be partly filled, and this calculation can't be relied on for which of its orbitals are filled.", "The remaining notes are on the crystal's structure and ground state.", "The magnetic order is undecided, since the lowest states are too close to rank with confidence.", "Spin–orbit coupling takes the ground state's density of states at the Fermi level from 0.24 to 0.46 per eV per atom."]}, "run_times": {"this_property": ["r²SCAN+rVV10 single point with electric field gradients, 2 runs (16 atoms, spin-polarised): 3.6 min (192 k-points) and 16 min (420 k-points) on 32 vCPUs (Intel Xeon)."]}}